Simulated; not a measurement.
{"formula": "TiPd5P", "space_group": "P4/mmm", "property": "magnetic moments under pressure", "method": {"name": "r²SCAN, from cells of slightly less and more volume with the shape and atoms relaxed, at 0 K", "program": "dft", "known_error": "In our tests of r²SCAN on three strongly magnetic metals, the net moment's fall with pressure was within 12% of the measured one in two of them, but three times too small in YFe₂, and in 29 crystals whose d ln m/d ln V was 1 or more, another meta-GGA found no magnetic order in half, and typically differed by a factor of two in the rest."}, "caution": "The crystal's structure or ground state is in some doubt; see the notes after the results.", "structure": {"cell": {"a": 3.92, "c": 6.802}, "sites": [["Ti", "1a", 0, 0, 0], ["Pd", "1c", 0.5, 0.5, 0], ["Pd", "4i", 0, 0.5, 0.2883], ["P", "1d", 0.5, 0.5, 0.5]], "relaxed_in": "r²SCAN", "starting_structure": "a calculated one, made by putting other elements into a structure from the Materials Project or the Crystallography Open Database and relaxing it with the learned potential PET-OMat"}, "values": {"log_moment_slope_with_log_volume": 2.83, "hydrostatic_bulk_modulus_GPa": 186}, "ground_state": {"method": "r²SCAN", "program": "dft", "energy_above_hull_meV_per_atom": 0, "magnetic_order": "antiferromagnetic"}, "notes_on_the_results": {"notes": ["With 2% less and more volume (steps of 0.02 in ln V), and the shape and atoms relaxed, in the same magnetic order, the pressure changes by +3.92 and −3.53 GPa, which is a bulk modulus of 186 GPa. Each 1% of volume changes a by 0.33% and c by 0.34%.", "The integral of the spin density's size, which is 0.06 μB per atom, changes by −5.18% when squeezed and by +6.14% when stretched, so d ln m/d ln V is 2.83.", "The remaining notes are on the crystal's structure and ground state.", "DFT often gives a metal weak moments that the real one lacks, so this one's may not be real."]}, "run_times": {"this_property": ["r²SCAN relaxation in a fixed cell, 5 runs (14 atoms, 512 k-points, spin-polarised): from 32 s (1 step) to 58 s (2 steps) on 16 vCPUs (Intel Xeon), summing to 4.0 min."]}}